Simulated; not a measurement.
{"material": "amorphous SiO₂/largely crystalline HfO₂ with an oxide layer of 50% Ge and 50% V, at 3.6×10¹⁴ cations/cm²", "family": "thinner and thicker dipole layers between amorphous silica and largely crystalline hafnia", "design": {"dopant": "V", "codopant": "Ge", "share": 50, "cations": 4}, "added_cations_1e14_per_cm2": {"Ge": 1.81, "V": 1.81}, "method": "Learned potentials made this structure. NEP89 quenched the two films, and PET-MAD relaxed them, and then, with every mass set to 25 u, melted the middle of the stack at 5000 K, held it at 3200 K for 4.5 ps, cooled it to 1400 K in 9 ps and then to 100 K, and relaxed it. r²SCAN at 500 eV (PAW, Γ point, dipole correction) then relaxed it for up to 12 steps, towards 0.12 eV/Å. Atoms tagged 0 stayed where the potentials put them, and those tagged 2 moved as one body. The undoped stacks' and crystalline oxides' values were calculated beforehand in the DFT code, with the same PAW files. A threshold shift is the vacuum step of a blank, which is the same stack with a layer of HfO₂, less this stack's. The blank's layer has as many cations as this one. What HSE06 adds to the blank is taken from a blank with eight. No cell was tested for whether bonds still join the silica to the hafnia.", "check_against_measurements": "At this dose the method failed its check. With La, Al and Y, mean shifts from the blank were 0.165 V off, where predicting no shift gives 0.166, though the three came out in the measured order. From the stack with no layer, which wasn't the check's zero, they were 0.05 V off. The measured values were interpolated or scaled from other doses, and the other elements and quantities are unchecked at this one. No measured shift was compared for Ge. No measured shift was compared for V.", "limits": "There is no silicon channel, gate metal or fixed charge, and the layer was put at the interface by hand. The potentials have no explicit long-range electrostatics. PET-MAD's energies favour large dipoles more than r²SCAN's do, so it probably exaggerates differences between layers. The slab's free faces can set its gap. The melt's height is fixed by an assumed volume for each oxide, which the added thickness mostly repeats.", "note": "This is one small glass. Its step scatters from glass to glass by 0.6 to 1.2 V, depending on the layer, so only the mean of many is a prediction. A state's shares are as the DFT code divides it among the atoms, and another division would give other shares.", "zero_of_the_shifts": "The blank only adds HfO₂ to HfO₂, which should shift nothing, yet its vacuum step lies 0.21 ± 0.05 V from that of the stack with no layer, for an unknown cause. So the zero of these shifts is unsure by about that much, and those from the blank were mostly more negative than the measured ones. This layer's mean shift is negative from the blank and positive from the stack with no layer, so the calculation doesn't show which way it moves a threshold.", "threshold_shift_of_all_cells_V": {"mean": -0.14, "standard_error": 0.072, "cells": 121, "mean_from_the_stack_with_no_layer": 0.063}, "r2SCAN": {"vacuum_step_hafnia_less_silica_eV": -1.607, "slab_gap_eV": 2.627, "highest_filled_state_shares": {"Si": 0.0, "O": 0.94, "Hf": 0.06, "V": 0.0, "Ge": 0.0}, "lowest_empty_state_shares": {"Si": 0.03, "O": 0.24, "Hf": 0.0, "V": 0.73, "Ge": 0.0}, "threshold_shift_V": 0.286, "largest_force_left_eV_per_angstrom": 0.094, "dopants": {"Ge": {"effective_coordination_number": 3.98, "oxygen_bond_angstrom": 1.739, "share_of_its_oxygens_on_Si": 0.62, "share_of_its_oxygens_on_Hf": 0.38}, "V": {"effective_coordination_number": 3.48, "oxygen_bond_angstrom": 1.695, "share_of_its_oxygens_on_Si": 0.75, "share_of_its_oxygens_on_Hf": 0.0}}, "Si_O_Si_bridges": 39, "oxygens_on_one_Si": 18, "O_O_bonds": 0}, "structure_from_the_learned_potentials": {"cell_angstrom": [10.5, 10.5, 28.0], "elements": "Si Si O O O O Si Si O Si Si Si O O Si O O O O O Si Si Si O Si Si O O Si Si O Si O O O O O Si Si O O O O O O O O O O O Si O Si O O O Si O O O Si O O O O O O O O Si Si O O O O O Hf Hf Hf O O O Hf O O O O O Hf O Hf O Hf O O O O Hf O O Hf O Hf Hf Hf O O Hf Hf O Hf O O O O O Hf O O O O O Hf Hf Hf O Hf O Hf O O O O O O Hf O O O O O Hf O Hf O O V Ge Ge O O O O O V O O", "tags": "1110111010001000001010101001111100010000111001100100101001011110011001011121111112121222212121211222122211121122221211122121211222111122222211211111111111111", "positions_angstrom": [[4.896, 2.665, 15.918], [8.212, 0.974, 9.094], [2.137, 5.852, 9.554], [2.651, 1.291, 7.11], [1.6, 8.55, 15.052], [0.159, 9.825, 12.178], [2.749, 7.488, 14.645], [8.625, 1.405, 6.001], [8.063, 9.292, 12.134], [2.862, 2.906, 7.041], [1.826, 6.92, 8.394], [10.411, 3.842, 5.951], [2.135, 6.026, 14.242], [6.499, 3.457, 7.274], [7.624, 4.631, 7.318], [4.256, 3.054, 6.119], [7.015, 5.874, 6.494], [8.949, 10.359, 5.578], [6.324, 3.423, 15.565], [7.37, 8.236, 5.452], [0.229, 0.48, 11.012], [3.783, 0.12, 7.148], [2.528, 4.294, 9.805], [3.461, 9.398, 6.117], [6.796, 8.416, 11.585], [7.291, 8.768, 8.659], [8.755, 1.414, 7.644], [6.438, 6.554, 14.984], [7.16, 3.484, 14.115], [7.815, 3.888, 10.104], [7.723, 4.922, 13.635], [1.145, 4.792, 13.903], [2.096, 7.242, 5.247], [6.136, 8.044, 7.769], [7.091, 1.838, 5.515], [5.097, 1.947, 10.756], [9.135, 4.276, 6.864], [0.604, 6.722, 5.735], [6.324, 7.329, 6.305], [3.176, 3.6, 8.499], [3.555, 4.131, 11.08], [0.272, 1.944, 11.781], [7.642, 2.325, 9.746], [7.843, 4.937, 8.882], [9.776, 2.42, 5.369], [7.189, 8.018, 10.072], [1.57, 0.257, 10.107], [1.421, 3.504, 6.534], [3.222, 7.095, 7.57], [9.148, 3.986, 11.016], [3.409, 7.758, 6.092], [8.639, 8.682, 7.7], [7.495, 6.508, 13.757], [4.869, 7.239, 5.583], [1.486, 8.431, 8.902], [10.0, 7.893, 5.47], [8.78, 8.806, 6.051], [3.099, 8.689, 10.817], [7.026, 10.352, 8.906], [6.423, 4.325, 10.822], [0.168, 3.523, 11.307], [1.673, 3.279, 14.347], [1.094, 3.555, 9.989], [5.224, 0.85, 6.923], [3.758, 9.966, 8.609], [0.84, 4.6, 12.318], [6.028, 3.043, 13.033], [0.204, 5.249, 5.114], [0.657, 6.54, 7.352], [2.492, 9.516, 9.576], [5.748, 2.313, 6.402], [9.43, 0.43, 10.033], [4.213, 2.13, 14.599], [2.507, 0.781, 16.147], [7.822, 2.473, 22.88], [8.867, 7.42, 13.877], [7.52, 9.035, 17.693], [4.569, 4.167, 18.736], [4.37, 7.892, 18.866], [5.534, 9.379, 11.816], [7.949, 0.664, 17.615], [2.572, 5.977, 22.874], [10.077, 7.904, 18.784], [10.264, 2.476, 22.823], [0.403, 0.936, 14.604], [7.824, 5.971, 22.876], [2.566, 9.476, 22.878], [10.218, 7.728, 20.867], [8.969, 7.725, 22.453], [3.558, 9.628, 18.418], [6.382, 9.472, 21.353], [0.927, 2.537, 19.256], [8.97, 0.722, 22.455], [0.405, 5.986, 19.09], [7.495, 4.219, 21.064], [6.438, 9.228, 15.899], [8.413, 7.28, 17.988], [3.716, 0.724, 22.453], [4.968, 0.723, 20.869], [7.497, 0.72, 21.067], [2.433, 1.417, 14.18], [4.969, 7.722, 20.866], [3.716, 7.726, 22.45], [3.718, 4.225, 22.455], [9.67, 0.61, 18.84], [6.038, 9.48, 19.189], [3.521, 2.246, 18.961], [1.133, 5.978, 21.347], [4.825, 0.671, 18.757], [6.323, 4.454, 18.09], [6.382, 5.972, 21.352], [7.496, 7.724, 21.065], [4.968, 4.223, 20.87], [10.22, 0.724, 20.868], [8.707, 9.416, 19.39], [10.265, 5.977, 22.82], [10.111, 2.951, 15.449], [3.707, 7.964, 13.426], [3.822, 3.543, 16.802], [2.246, 7.728, 21.059], [2.247, 0.727, 21.062], [10.274, 4.792, 14.723], [6.381, 2.47, 21.353], [7.342, 2.666, 17.716], [1.13, 9.477, 21.348], [6.107, 2.286, 19.326], [2.079, 2.28, 17.557], [10.26, 9.477, 22.823], [1.133, 2.476, 21.35], [2.571, 2.476, 22.879], [8.83, 2.564, 19.143], [9.79, 9.219, 17.027], [1.008, 3.836, 17.047], [6.7, 7.05, 12.438], [5.007, 9.472, 22.821], [8.969, 4.221, 22.451], [5.013, 2.472, 22.827], [5.015, 5.976, 22.826], [7.818, 9.473, 22.886], [2.247, 4.226, 21.064], [3.792, 5.979, 18.918], [10.207, 4.085, 18.624], [10.219, 4.222, 20.865], [0.73, 10.094, 16.016], [0.787, 9.565, 19.206], [9.782, 7.4, 11.338], [9.536, 8.437, 12.491], [3.86, 9.24, 12.257], [5.567, 7.732, 15.887], [8.958, 3.717, 16.949], [0.213, 1.299, 17.151], [3.108, 0.182, 12.827], [5.464, 1.541, 16.976], [5.823, 7.47, 17.631], [5.155, 3.333, 11.486], [8.449, 2.558, 14.41], [3.821, 7.425, 15.904]]}, "structure_after_r2SCAN": {"cell_angstrom": [10.5, 10.5, 28.0], "elements": "Si Si O O O O Si Si O Si Si Si O O Si O O O O O Si Si Si O Si Si O O Si Si O Si O O O O O Si Si O O O O O O O O O O O Si O Si O O O Si O O O Si O O O O O O O O Si Si O O O O O Hf Hf Hf O O O Hf O O O O O Hf O Hf O Hf O O O O Hf O O Hf O Hf Hf Hf O O Hf Hf O Hf O O O O O Hf O O O O O Hf Hf Hf O Hf O Hf O O O O O O Hf O O O O O Hf O Hf O O V Ge Ge O O O O O V O O", "tags": "1110111010001000001010101001111100010000111001100100101001011110011001011121111112121222212121211222122211121122221211122121211222111122222211211111111111111", "positions_angstrom": [[4.76, 2.584, 16.17], [8.21, 0.974, 9.095], [2.131, 5.848, 9.549], [2.651, 1.291, 7.11], [1.479, 8.515, 15.187], [0.126, 9.795, 12.174], [2.618, 7.447, 14.741], [8.625, 1.405, 6.001], [8.002, 9.273, 12.188], [2.862, 2.906, 7.041], [1.826, 6.92, 8.394], [10.411, 3.842, 5.951], [1.996, 5.962, 14.424], [6.499, 3.457, 7.274], [7.624, 4.631, 7.318], [4.256, 3.054, 6.119], [7.015, 5.874, 6.494], [8.949, 10.359, 5.578], [6.138, 3.4, 15.768], [7.37, 8.236, 5.452], [0.213, 0.46, 11.019], [3.783, 0.12, 7.148], [2.56, 4.304, 9.818], [3.461, 9.398, 6.117], [6.729, 8.395, 11.631], [7.291, 8.768, 8.659], [8.755, 1.414, 7.644], [6.399, 6.732, 15.058], [6.979, 3.497, 14.325], [7.847, 3.89, 10.118], [7.585, 4.924, 13.858], [1.05, 4.692, 14.082], [2.096, 7.242, 5.247], [6.136, 8.044, 7.769], [7.091, 1.838, 5.515], [5.149, 1.967, 10.892], [9.135, 4.276, 6.864], [0.604, 6.722, 5.735], [6.324, 7.329, 6.305], [3.176, 3.6, 8.499], [3.616, 4.186, 11.066], [0.238, 1.905, 11.816], [7.65, 2.335, 9.738], [7.843, 4.937, 8.882], [9.776, 2.42, 5.369], [7.118, 8.058, 10.097], [1.56, 0.263, 10.115], [1.421, 3.504, 6.534], [3.222, 7.095, 7.57], [9.192, 3.987, 11.008], [3.409, 7.758, 6.092], [8.639, 8.682, 7.7], [7.434, 6.526, 13.833], [4.869, 7.239, 5.583], [1.497, 8.428, 8.913], [10.0, 7.893, 5.47], [8.78, 8.806, 6.051], [3.095, 8.733, 10.843], [7.026, 10.352, 8.906], [6.504, 4.3, 10.939], [0.184, 3.492, 11.379], [1.586, 3.189, 14.533], [1.16, 3.547, 10.102], [5.224, 0.85, 6.923], [3.758, 9.966, 8.609], [0.783, 4.51, 12.488], [5.841, 3.125, 13.21], [0.204, 5.249, 5.114], [0.657, 6.54, 7.352], [2.492, 9.528, 9.584], [5.748, 2.313, 6.402], [9.42, 0.415, 10.03], [4.085, 1.992, 14.865], [2.334, 0.656, 16.364], [7.636, 2.333, 23.179], [8.85, 7.379, 13.872], [7.406, 8.893, 17.962], [4.434, 4.019, 19.015], [4.308, 7.782, 19.119], [5.458, 9.318, 11.978], [7.8, 0.527, 17.936], [2.386, 5.838, 23.173], [9.943, 7.758, 19.069], [10.077, 2.336, 23.122], [0.227, 0.893, 14.846], [7.638, 5.832, 23.174], [2.379, 9.337, 23.177], [10.031, 7.589, 21.166], [8.782, 7.585, 22.752], [3.434, 9.49, 18.711], [6.195, 9.333, 21.652], [0.782, 2.422, 19.534], [8.783, 0.582, 22.754], [0.272, 5.836, 19.399], [7.308, 4.08, 21.363], [6.292, 9.274, 16.209], [8.284, 7.124, 18.278], [3.529, 0.584, 22.752], [4.782, 0.583, 21.168], [7.311, 0.581, 21.366], [2.316, 1.313, 14.403], [4.782, 7.582, 21.165], [3.53, 7.586, 22.749], [3.532, 4.085, 22.754], [9.524, 0.47, 19.142], [5.896, 9.316, 19.479], [3.366, 2.075, 19.21], [0.946, 5.838, 21.646], [4.693, 0.548, 19.034], [6.182, 4.31, 18.367], [6.196, 5.832, 21.651], [7.31, 7.584, 21.364], [4.782, 4.083, 21.169], [10.033, 0.584, 21.166], [8.567, 9.266, 19.659], [10.078, 5.837, 23.119], [9.942, 2.878, 15.643], [3.469, 7.89, 13.437], [3.665, 3.421, 17.071], [2.06, 7.588, 21.358], [2.061, 0.587, 21.361], [10.17, 4.688, 14.901], [6.195, 2.33, 21.652], [7.213, 2.532, 18.003], [0.943, 9.338, 21.647], [5.951, 2.158, 19.618], [1.914, 2.13, 17.814], [10.074, 9.338, 23.122], [0.946, 2.336, 21.649], [2.384, 2.337, 23.178], [8.682, 2.448, 19.427], [9.647, 9.063, 17.276], [0.846, 3.68, 17.29], [6.686, 7.005, 12.46], [4.82, 9.333, 23.12], [8.783, 4.082, 22.75], [4.826, 2.333, 23.126], [4.828, 5.837, 23.125], [7.631, 9.333, 23.185], [2.06, 4.086, 21.363], [3.732, 5.857, 19.189], [10.062, 3.947, 18.897], [10.032, 4.082, 21.164], [0.542, 9.994, 16.215], [0.624, 9.437, 19.503], [9.669, 7.418, 11.288], [9.486, 8.419, 12.484], [3.757, 9.216, 12.353], [5.457, 7.767, 16.052], [8.819, 3.552, 17.194], [0.081, 1.112, 17.458], [3.014, 0.145, 12.984], [5.344, 1.479, 17.245], [5.686, 7.374, 17.78], [5.169, 3.378, 11.573], [8.266, 2.554, 14.6], [3.736, 7.407, 15.95]]}, "run_times": ["melt and quench of 2 cells with the learned potential PET-MAD, 64 runs (157 atoms): 1,964 to 4,456 s each on 4 vCPUs (AMD EPYC, Intel Xeon).", "r²SCAN relaxation, 128 runs (157 atoms): 90 to 927 s each on 16 vCPUs (AMD EPYC, Intel Xeon).", "HSE06 single point, 4 runs (157 atoms): 409 to 701 s each on 16 vCPUs (AMD EPYC)."]}